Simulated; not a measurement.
{"formula": "BaAgScSe3", "space_group": "Cmcm", "property": "phonon spectrum", "method": {"name": "harmonic phonons by finite displacements in r²SCAN+rVV10", "program": "The DFT code for the forces and phonopy 4.13 for the interpolation, with our own scripts for the force constants and sums", "known_error": "In our tests of r²SCAN on insulators without moments, the highest optical frequency at Γ, without any longitudinal shift, was typically 1.3% from the measured one (91 crystals) and the entropy at 298 K 1.2% (62), with nine in ten within about 6 and 4%, but one soft polar mode was 30% too low."}, "notes": ["The force constants are from frozen waves at 6 distinct wavevectors, on a superlattice that is at least 8 Å across.", "The LO–TO splitting is from Born charges and ε∞ found by perturbation theory with r²SCAN.", "The optical frequencies at Γ are without the shift of the longitudinal modes.", "On a superlattice under 10 Å across the displacements may be off by 5% or more, since it has few of the long waves on which they rest.", "The sums over the modes are given whether or not the crystal survives to each temperature, and leave out anharmonicity and thermal expansion.", "An instability between the calculated wavevectors could be missed, as could a weak one to a uniform strain.", "The Debye temperature is that of a Debye spectrum with the same mean frequency, and can lie far from the usual one, which rests on the sound waves.", "The dispersion's lines are in the reciprocal axes of the conventional cell, and run from Γ up to the wave that doubles the primitive cell. A point with * is interpolated, which is least sure for the lowest branches, and can make a real mode imaginary. At ζ = 0 the longitudinal modes have their shift for that direction. On a superlattice under 10 Å across, a low mode with * can be off by half or more, as one was in our test of HfVGe.", "Wavevectors q are in the reciprocal axes of the conventional cell. After ≡ comes the shortest equivalent one.", "The remaining notes are on the crystal's structure and ground state.", "r²SCAN+rVV10 puts Cu's and Ag's filled d levels too high, so such a compound's gap is typically 0.6 to 1.1 eV too narrow, and can close."], "caution": "The crystal's structure or ground state is in some doubt; see the notes after the results.", "values": {"has_imaginary_modes": false, "highest_frequency_cm-1": 250, "optical_frequencies_at_gamma_cm-1": [45, 53, 54, 55, 64, 67, 74, 77, 82, 87, 87, 94, 95, 103, 104, 111, 117, 119, 121, 132, 145, 158, 159, 170, 173, 187, 190, 191, 192, 196, 214, 223, 227], "highest_longitudinal_frequency_at_gamma_cm-1": 250, "frequencies_at_zone_boundary_cm-1": {"q = (0, 0, 1/2)": [30, 30, 32, 32, 58, 58, 58, 58, 66, 66, 81, 81, 94, 94, 98, 98, 106, 106, 107, 107, 119, 119, 139, 139, 170, 170, 178, 178, 191, 191, 193, 193, 217, 217, 230, 230], "q = (1, 0, 0) ≡ (0, 1, 0)": [37, 47, 47, 50, 51, 54, 63, 64, 70, 75, 75, 76, 80, 87, 93, 94, 98, 102, 104, 117, 119, 123, 132, 150, 156, 159, 172, 174, 189, 190, 192, 192, 194, 221, 226, 250], "q = (1/2, 1/2, 0)": [45, 49, 54, 55, 62, 66, 71, 71, 85, 87, 88, 102, 102, 107, 108, 109, 110, 117, 119, 124, 131, 132, 134, 138, 155, 174, 176, 181, 182, 182, 194, 195, 198, 204, 207, 217], "q = (1, 0, 1/2) ≡ (0, 1, 1/2)": [47, 47, 49, 49, 60, 60, 62, 62, 68, 68, 78, 78, 87, 87, 91, 91, 101, 101, 107, 107, 121, 121, 136, 136, 170, 170, 180, 180, 189, 189, 191, 191, 208, 208, 238, 238], "q = (1/2, 1/2, 1/2)": [49, 49, 55, 55, 65, 65, 68, 68, 86, 86, 102, 102, 104, 104, 110, 110, 113, 113, 122, 122, 129, 129, 140, 140, 172, 172, 181, 181, 182, 182, 187, 187, 198, 198, 214, 214]}, "dispersion_cm-1": {"(ζ, 0, 0)": {"ζ = 0": [0, 0, 0, 45, 53, 54, 56, 63, 67, 74, 77, 82, 87, 87, 94, 95, 103, 104, 111, 117, 119, 132, 145, 158, 159, 169, 173, 182, 187, 190, 191, 196, 214, 223, 227, 231], "ζ = 1/2*": [51, 52, 52, 53, 59, 63, 71, 72, 83, 88, 90, 102, 103, 105, 108, 110, 112, 116, 120, 124, 131, 133, 134, 138, 154, 174, 176, 181, 182, 182, 194, 196, 197, 204, 207, 217], "ζ = 1": [37, 47, 47, 50, 51, 54, 63, 64, 70, 75, 75, 76, 80, 87, 93, 94, 98, 102, 104, 117, 119, 123, 132, 150, 156, 159, 172, 174, 189, 190, 192, 192, 194, 221, 226, 250]}, "(0, ζ, 0)": {"ζ = 0": [0, 0, 0, 45, 53, 54, 55, 63, 67, 74, 77, 82, 87, 89, 94, 95, 104, 111, 117, 119, 121, 132, 132, 145, 158, 159, 169, 174, 187, 190, 191, 192, 196, 214, 226, 250], "ζ = 1/2*": [22, 29, 43, 46, 53, 56, 56, 65, 67, 70, 74, 81, 84, 85, 94, 94, 101, 107, 118, 118, 121, 122, 132, 148, 157, 160, 171, 173, 188, 190, 192, 193, 194, 221, 224, 250], "ζ = 1": [37, 47, 47, 50, 51, 54, 63, 64, 70, 75, 75, 76, 80, 87, 93, 94, 98, 102, 104, 117, 119, 123, 132, 150, 156, 159, 172, 174, 189, 190, 192, 192, 194, 221, 226, 250]}, "(0, 0, ζ)": {"ζ = 0": [0, 0, 0, 45, 54, 54, 55, 63, 67, 74, 81, 82, 87, 87, 94, 98, 103, 104, 111, 117, 119, 121, 145, 158, 159, 169, 173, 175, 190, 191, 192, 196, 213, 223, 227, 232], "ζ = 1/4*": [15, 17, 33, 42, 43, 56, 61, 62, 67, 74, 77, 85, 87, 90, 95, 99, 101, 105, 110, 118, 118, 121, 143, 145, 168, 170, 175, 177, 190, 191, 191, 195, 214, 221, 228, 232], "ζ = 1/2": [30, 30, 32, 32, 58, 58, 58, 58, 66, 66, 81, 81, 94, 94, 98, 98, 106, 106, 107, 107, 119, 119, 139, 139, 170, 170, 178, 178, 191, 191, 193, 193, 217, 217, 230, 230]}}, "density_of_states": {"bin_width_cm-1": 20, "percent_of_modes": [0, 1, 12, 11, 15, 13, 8, 5, 9, 15, 6, 2, 0]}, "mean_frequency_cm-1": 124, "mean_frequency_by_element_cm-1": {"Ag": 98, "Ba": 82, "Sc": 161, "Se": 134}, "debye_temperature_of_the_mean_frequency_K": 238, "widest_gap_cm-1": 0, "zero_point_energy_meV_per_atom": 23.0, "vibrational_free_energy_meV_per_atom": {"50 K": 22, "100 K": 16, "200 K": -10, "298 K": -47, "600 K": -205, "1000 K": -474}, "vibrational_entropy_J_per_K_mol_atoms": {"50 K": 6.3, "100 K": 16.8, "200 K": 31.6, "298 K": 41.0, "600 K": 58.1, "1000 K": 70.8}, "isochoric_heat_capacity_J_per_K_mol_atoms": {"50 K": 10.9, "100 K": 18.9, "200 K": 23.1, "298 K": 24.1, "600 K": 24.7, "1000 K": 24.9}, "isochoric_specific_heat_at_298_K_J_per_g_K": 0.274, "mean_on_site_force_constant_N_per_m": {"Ag": 81, "Ba": 62, "Sc": 75, "Se": 96}, "rms_displacement_along_one_axis_at_298_K_Å": {"Ag": 0.123, "Ba": 0.109, "Sc": 0.103, "Se": 0.099}, "rms_displacement_along_one_axis_at_0_K_Å": {"Ag": 0.046, "Ba": 0.041, "Sc": 0.052, "Se": 0.044}, "rms_displacement_by_axis_at_298_K_Å": {"Ag": {"a": 0.132, "b": 0.121, "c": 0.114}, "Ba": {"a": 0.093, "b": 0.105, "c": 0.127}, "Sc": {"a": 0.101, "b": 0.108, "c": 0.099}, "Se": {"a": 0.1, "b": 0.101, "c": 0.097}}}, "structure": {"cell": {"a": 4.149, "b": 13.963, "c": 10.398}, "sites": [["Ag", "4c", 0, 0.4651, 0.25], ["Ba", "4c", 0, 0.7517, 0.25], ["Sc", "4a", 0, 0, 0], ["Se", "4c", 0, 0.0759, 0.25], ["Se", "8f", 0, 0.3679, 0.0404]], "relaxed_in": "r²SCAN+rVV10", "starting_structure": "a calculated one from the Alexandria database"}, "ground_state": {"method": "r²SCAN+rVV10", "program": "dft", "energy_above_hull_meV_per_atom": 27, "magnetic_order": "none"}, "notes_on_the_results": {"notes": ["The zone's boundary is listed only where a wave doubles the cell. The softest mode there has 43% of its kinetic energy on Se, 27% on Ba and 23% on Ag, and moves the atoms mostly along b.", "The spectrum has no gap wider than 6 cm⁻¹.", "The remaining notes are on the crystal's structure and ground state.", "The crystal lies 27 meV per atom above another structure of this formula, one from OQMD in space group Pnma."]}, "run_times": {"this_property": ["r²SCAN+rVV10 single point (12 atoms, 96 k-points): 21 s on 4 vCPUs (AMD EPYC).", "r²SCAN+rVV10 single point, 56 runs: from 13 s (12 atoms, 96 k-points) to 62 s (24 atoms, 48 k-points) on 16 vCPUs, summing to 31 min.", "r²SCAN DFPT permittivity and Born charges with their ground state (12 atoms, 96 k-points, further k-points of its own for the field's response): 77 s on 16 vCPUs (AMD EPYC).", "phonopy, phonon spectrum and thermal properties from given force constants (12 atoms): 3 s on 4 vCPUs (AMD EPYC).", "phonopy, phonon density of states from given force constants (12 atoms): 2 s on 4 vCPUs (AMD EPYC).", "phonopy, phonon dispersion from given force constants (12 atoms): 1 s on 4 vCPUs (AMD EPYC).", "Together these used 8.7 vCPU-hours."]}}